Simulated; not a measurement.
{"material": "amorphous Al₆₃Si₂₇B₁₀ oxide", "family": "silicate glasses and oxynitrides", "design": {"base": "Al", "second": "Si", "second_percent": 27, "third": "B", "third_percent": 10, "fourth": null, "fourth_percent": 0, "nitrogen": 0}, "nominal_atomic_percent": {"Al": 23.91, "B": 3.8, "O": 62.05, "Si": 10.25}, "method": "One cell of this glass, which learned potentials quenched from the melt and DFT then relaxed. One cell's values scatter about the glass's. Springs kept the hot anions from pairing. So fast a quench leaves more disorder than a real glass has, and the composition may really crystallise or unmix. VASP then calculated the cells in r²SCAN+rVV10 at one k-point, without spin. A cell counts as relaxed if no force is over 0.15 eV/Å. A learned potential proposes how the ions follow a strain or a field, and directions in which it slides are pinned. That can leave one cell's modulus a fifth too high. The moduli are Voigt's averages, an upper bound. Neighbours are counted within 1.32 times the cation's usual distance to its three nearest anions, and their means are over the cations. The mean bond length averages each kind of bond's median. The formation energy is from the elements' crystals and molecules, whose runs had their own cutoff and k-meshes, with no correction. The electrons' responses are plain r²SCAN's. The spectrum is of independent electrons on a finer mesh, with the empty bands raised by HSE06's shift. Tauc's line is fitted where α is 30,000 to 200,000 per cm, and no gap is given where it ends well below the cells' lowest transitions. The index is at 633 nm, from ε∞ in a finite field, with that spectrum's dispersion.", "check_against_measurements": {"summary": "Against measurements on dense films and bulk glasses of oxides and oxynitrides, this method's mean error, and its root-mean-square error in a change, were: density 1% low and 5% (45 cases); Young's modulus 18% low and 21% (29 cases); index 1% high and 3% (34 cases); dielectric constant κ 3% low and 37% (76 cases); Tauc gap 13% low and 23% (31 cases, and 1 with no value). Over amorphous materials of all sorts, they were 1% high and 2% for 50 bond lengths, and 1% high and 13% for 53 coordination numbers. No formation energy or thermal conductivity was compared.", "properties": {"density": {"bar": "met", "least_change_taken_as_resolved": "12%"}, "Young's modulus": {"bar": "missed, with an error in a change of 21% (23% among films), against a bar of 11% and 64% for predicting no change", "least_change_taken_as_resolved": "26%"}, "refractive index": {"bar": "missed, with an error in a change of 4.1% among films, against a bar of 3.5% and 19% for predicting no change", "least_change_taken_as_resolved": "7%"}, "dielectric constant κ": {"bar": "missed, with an error in a change of 37% (45% among films), against a bar of 15% and 90% for predicting no change", "least_change_taken_as_resolved": "45%"}, "Tauc gap": {"bar": "missed, with an error in a change of 23%, against a bar of 9% and 39% for predicting no change", "least_change_taken_as_resolved": "26%"}, "mean bond length": {"bar": "missed, with an error in a change of 2.7% among films, against a bar of 2% and 22% for predicting no change", "least_change_taken_as_resolved": "4%"}, "mean coordination number": {"bar": "missed, with an error in a change of 13% (15% among films), against a bar of 10% and 69% for predicting no change", "least_change_taken_as_resolved": "17%"}}}, "atoms_in_the_cell": {"Al": 24, "B": 4, "O": 62, "Si": 10}, "density_g_per_cm3": 2.678, "youngs_modulus_gpa": 91.133, "mean_coordination": 4.184, "mean_bond_length_angstrom": 1.725, "formation_energy_ev_per_atom": -3.011, "static_dielectric_constant": 6.697, "refractive_index": 1.585, "tauc_gap_ev": 6.172, "bulk_modulus_gpa": 73.133, "shear_modulus_gpa": 35.26, "electronic_dielectric_constant": 2.48, "hse06_gap_between_levels_at_gamma_ev": 5.299, "failures": [], "structure_from_the_learned_potential": {"cubic_cell_side_angstrom": 10.69, "positions_angstrom": {"Al": [[4.071, 10.62, 8.621], [4.082, 7.742, 2.194], [9.289, 1.932, 2.034], [5.655, 10.135, 0.475], [7.099, 4.318, 1.212], [6.259, 4.407, 6.617], [3.359, 0.029, 4.967], [9.911, 9.744, 8.361], [2.713, 10.498, 0.917], [3.734, 7.572, 4.832], [0.363, 8.263, 0.486], [9.103, 7.775, 3.621], [2.2, 6.276, 6.773], [2.062, 3.139, 10.496], [0.433, 0.69, 6.478], [0.562, 8.695, 5.415], [6.478, 1.014, 5.601], [1.99, 3.535, 5.205], [1.286, 6.5, 4.047], [9.782, 2.107, 9.13], [2.147, 8.783, 9.166], [4.688, 7.549, 7.759], [1.803, 6.298, 9.935], [4.391, 4.444, 9.364]], "B": [[8.284, 2.175, 0.055], [5.333, 6.84, 10.396], [7.493, 8.143, 0.213], [8.803, 4.775, 8.098]], "O": [[0.9, 3.723, 0.951], [1.47, 4.915, 7.688], [1.813, 3.166, 3.382], [1.088, 9.915, 1.344], [0.167, 6.434, 0.04], [2.054, 0.251, 6.094], [9.842, 0.957, 5.325], [2.283, 1.585, 1.12], [4.1, 9.212, 4.711], [8.271, 9.471, 8.8], [1.935, 7.147, 8.375], [7.611, 4.758, 7.604], [3.772, 2.741, 10.086], [4.798, 6.317, 9.191], [10.122, 8.412, 2.167], [8.482, 5.061, 0.497], [3.055, 0.785, 3.369], [0.332, 9.081, 9.549], [4.15, 2.997, 2.067], [7.74, 2.561, 1.281], [0.909, 2.75, 9.147], [4.18, 9.469, 1.37], [0.899, 2.694, 6.39], [9.658, 0.349, 2.757], [5.094, 7.028, 3.585], [8.798, 9.29, 4.427], [9.711, 3.648, 7.944], [6.203, 2.67, 6.24], [2.792, 10.426, 9.852], [6.233, 8.254, 7.551], [1.952, 7.657, 5.62], [5.45, 1.149, 0.724], [7.737, 6.84, 3.39], [6.969, 0.042, 6.931], [9.315, 5.83, 8.805], [3.639, 8.967, 8.1], [4.853, 4.005, 7.718], [6.388, 4.818, 2.65], [5.709, 10.162, 9.313], [3.553, 3.161, 5.673], [7.101, 9.249, 0.873], [9.941, 3.195, 2.94], [4.739, 0.987, 5.53], [0.539, 5.531, 2.814], [4.654, 6.808, 0.838], [4.139, 1.462, 7.894], [2.727, 4.836, 10.053], [10.632, 9.469, 6.803], [10.25, 0.802, 8.115], [2.144, 7.857, 0.104], [3.987, 6.63, 6.439], [8.805, 7.698, 0.116], [10.451, 7.289, 4.62], [6.325, 5.409, 5.233], [7.477, 0.929, 4.177], [9.593, 1.64, 0.274], [5.721, 3.93, 0.096], [8.01, 2.374, 9.48], [1.811, 5.256, 5.214], [0.882, 9.735, 4.028], [6.615, 7.291, 10.267], [2.688, 7.292, 3.221]], "Si": [[4.558, 2.364, 6.634], [0.147, 9.817, 2.651], [9.275, 6.175, 10.38], [8.872, 0.179, 4.367], [6.844, 9.636, 8.085], [0.545, 4.011, 2.46], [0.68, 3.581, 7.732], [4.838, 2.611, 0.622], [6.406, 6.001, 3.749], [2.875, 2.123, 2.57]]}}, "structure_relaxed_by_dft": {"cubic_cell_side_angstrom": 10.678, "positions_angstrom": {"Al": [[4.061, 10.605, 8.601], [4.066, 7.731, 2.181], [9.271, 1.937, 2.024], [5.649, 10.123, 0.473], [7.094, 4.318, 1.206], [6.248, 4.411, 6.617], [3.353, 0.03, 4.983], [9.893, 9.728, 8.356], [2.705, 10.479, 0.913], [3.733, 7.565, 4.826], [0.351, 8.253, 0.484], [9.086, 7.768, 3.62], [2.205, 6.259, 6.769], [2.059, 3.122, 10.496], [0.425, 0.69, 6.477], [0.575, 8.684, 5.417], [6.467, 1.033, 5.591], [1.978, 3.53, 5.198], [1.28, 6.498, 4.04], [9.774, 2.1, 9.126], [2.144, 8.768, 9.151], [4.691, 7.532, 7.744], [1.815, 6.289, 9.936], [4.38, 4.436, 9.36]], "B": [[8.253, 2.169, 0.04], [5.341, 6.832, 10.378], [7.501, 8.144, 0.203], [8.804, 4.783, 8.084]], "O": [[0.878, 3.702, 0.943], [1.536, 4.871, 7.686], [1.8, 3.166, 3.375], [1.083, 9.902, 1.343], [0.18, 6.417, 0.042], [2.048, 0.231, 6.115], [9.83, 0.957, 5.321], [2.286, 1.577, 1.124], [4.101, 9.206, 4.721], [8.255, 9.465, 8.806], [1.928, 7.128, 8.369], [7.613, 4.752, 7.586], [3.768, 2.733, 10.077], [4.795, 6.309, 9.173], [10.102, 8.403, 2.167], [8.479, 5.053, 0.486], [3.038, 0.79, 3.394], [0.332, 9.068, 9.536], [4.145, 2.994, 2.07], [7.722, 2.564, 1.274], [0.922, 2.723, 9.143], [4.171, 9.46, 1.369], [0.895, 2.674, 6.38], [9.655, 0.362, 2.755], [5.081, 7.022, 3.576], [8.757, 9.289, 4.398], [9.725, 3.658, 7.959], [6.196, 2.68, 6.232], [2.788, 10.408, 9.837], [6.233, 8.241, 7.537], [1.96, 7.642, 5.611], [5.455, 1.147, 0.726], [7.726, 6.827, 3.378], [6.965, 0.044, 6.91], [9.313, 5.848, 8.783], [3.64, 8.945, 8.091], [4.842, 3.996, 7.711], [6.371, 4.809, 2.642], [5.697, 10.148, 9.296], [3.541, 3.168, 5.669], [7.103, 9.25, 0.86], [9.909, 3.203, 2.938], [4.729, 0.993, 5.534], [0.542, 5.534, 2.8], [4.664, 6.804, 0.837], [4.124, 1.464, 7.891], [2.729, 4.827, 10.07], [10.599, 9.445, 6.793], [10.235, 0.794, 8.105], [2.146, 7.852, 0.106], [3.989, 6.616, 6.424], [8.819, 7.697, 0.111], [10.437, 7.29, 4.618], [6.312, 5.406, 5.229], [7.465, 0.957, 4.163], [9.574, 1.632, 0.268], [5.716, 3.93, 0.093], [7.989, 2.363, 9.447], [1.778, 5.248, 5.211], [0.881, 9.719, 4.028], [6.627, 7.279, 10.249], [2.679, 7.288, 3.214]], "Si": [[4.55, 2.375, 6.636], [0.143, 9.808, 2.651], [9.277, 6.169, 10.363], [8.854, 0.19, 4.357], [6.836, 9.629, 8.07], [0.533, 4.01, 2.453], [0.706, 3.56, 7.731], [4.836, 2.606, 0.624], [6.391, 5.995, 3.741], [2.87, 2.119, 2.58]]}}, "run_times": ["melt and quench on the learned potential PET-MAD-S 1.6 (with VASP's single points, to correct its pressure), 6 runs (98 to 100 atoms): 4,130 to 4,429 s each on 4 vCPUs (AMD EPYC).", "r²SCAN+rVV10 relaxation in VASP, 6 runs (98 to 100 atoms): 281 to 1,185 s each on 16 vCPUs (AMD EPYC, Intel Xeon).", "r²SCAN response to a field in VASP, 4 runs (98 to 100 atoms): 886 to 1,063 s each on 16 vCPUs (AMD EPYC).", "r²SCAN+rVV10 force constants in VASP, 4 runs (98 to 100 atoms): 498 to 655 s each on 16 vCPUs (AMD EPYC, Intel Xeon).", "r²SCAN+rVV10 elastic constants in VASP, 6 runs (98 to 100 atoms): 412 to 869 s each on 16 vCPUs (AMD EPYC, Intel Xeon).", "HSE06 levels in VASP, 4 runs (98 to 100 atoms): 75 to 205 s each on 16 vCPUs (AMD EPYC, Intel Xeon).", "r²SCAN optical spectrum in VASP, 4 runs (98 to 100 atoms): 246 to 509 s each on 16 vCPUs (AMD EPYC, Intel Xeon)."]}